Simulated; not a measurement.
{"formula": "SnSe", "space_group": "R3m", "property": "electronic permittivity and Born charges", "method": {"name": "HSE06 perturbation theory, with the ions held, on the structure from r²SCAN+rVV10", "program": "dft", "known_error": "In our tests of HSE06 on 19 crystals without moments, the electronic permittivity was typically 2% from the measured one, and at worst 35% too low."}, "notes": ["The structure's stability wasn't tested in HSE06.", "The remaining notes are on the crystal's structure and ground state.", "With spin–orbit coupling a gap in r²SCAN+rVV10 is usually too narrow, so it needn't be nearer the real one than the gap without."], "caution": "Some of these results are doubtful; see the notes after them.", "structure": {"cell": {"a": 4.224, "c": 10.494}, "sites": [["Sn", "3a", 0, 0, 0], ["Se", "3a", 0, 0, 0.4836]], "relaxed_in": "r²SCAN+rVV10", "starting_structure": "a calculated one from the Alexandria database"}, "values": {"electronic_permittivity": null, "refractive_index": null, "principal_refractive_indices": null, "birefringence": null, "reflectance_below_the_gap": null, "electronic_polarisability_Å3_per_formula_unit": null, "electronic_permittivity_tensor": null, "born_charges_e": null}, "ground_state": {"method": "r²SCAN+rVV10", "program": "dft", "energy_above_hull_meV_per_atom": 40, "magnetic_order": "none"}, "notes_on_the_results": {"notes": ["The field's first k-mesh was too coarse, so HSE06's response is from a finer one.", "The numbers that follow are only as calculated, and are too unsure to count as results. The response to a field didn't converge with the k-points of our usual mesh, nor with those of a finer one. The DFT code puts the error of ε∞ at 9.1.", "Electronic permittivity ε∞, with the ions held: 38.05 in the plane of a and b and 37.59 along c, with a mean of 37.89. Well below the gap and above the vibrations, the mean gives a refractive index of 6.156, and the birefringence is 0.037, with the lower index for a field along c.", "Born charges in e, as means over directions: Sn +5.44, Se −5.44.", "Where the gap without exact exchange is narrow or closed, as it is here, HSE06's electronic permittivity can be far off.", "Spin–orbit coupling closes the gap in r²SCAN+rVV10, so these values, which leave it out, may be far off.", "The remaining notes are on the crystal's structure and ground state.", "The crystal lies 40 meV per atom above another structure of this formula, one from the Materials Project in space group Pnma.", "In r²SCAN+rVV10, a gap as narrow as this crystal's is often half the real one, or less."]}, "run_times": {"this_property": ["HSE06 single point (2 atoms, 5×5×5 k-mesh): 8 s on 16 vCPUs (Intel Xeon).", "HSE06 DFPT permittivity and Born charges with their ground state, 2 runs (2 atoms, 18×18×18 k-mesh for the field's response in a reduced basis, 4×4×4 k-mesh for the exact exchange in that response): 9.0 min (8×8×8 k-mesh) and 12 min (5×5×5 k-mesh) on 16 vCPUs (Intel Xeon).", "Together these used 5.6 vCPU-hours."]}}